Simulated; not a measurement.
{"material": "monolayer MoSSe (S side down) on Sb(0001)", "family": "contacts to monolayer semiconductors", "design": {"channel": "S-down-MoSSe", "contact": "Sb", "face": null}, "system": "monolayer MoSSe (S side down) on Sb(0001)", "channel": "MoSSe (S side down)", "contact": "Sb", "contact_structure": "arsenic type", "contact_face": "(0001)", "method": "One unstrained sheet on a slab of the contact, relaxed in r²SCAN+rVV10 by our DFT code, with 0.1 eV of Gaussian smearing, from a structure that the learned potential PET-MAD had chosen and relaxed. The free sheet's HSE06 band edges, with spin–orbit shifts from r²SCAN in VASP, are placed by the electrostatic potential at the sheet's innermost atoms. The values are the cells' weighted mean.", "check_against_measurements": {"summary": "Against published spectra of 18 monolayers on clean conductors (such as those of Bruix et al.), hole barriers were 0.20 eV off (root mean square, and 0.64 at worst), and the change from one channel to another 0.13 eV off, while three monolayer transistors' electron barriers (Xing et al. and Liu et al.) were 0.16 to 0.63 eV under the calculated ones. The change from one contact to another is much less sure: in those spectra it was 0.23 eV off, no better than predicting no change (0.20), and in devices, mostly of thicker flakes that were calculated as one sheet, it was 0.34 eV off against 0.42, a gain that rests on one laboratory's series, with only 5 of 14 large calculated changes measured at half their size or more. One more measured contact gave no result, as its relaxation didn't settle. A later comparison, with one spectrum each of MoSSe, WSSe, PtTe₂, phosphorene, arsenene and PbI₂ (such as that of Sakano et al.), was worse: their hole barriers were 0.38 eV off (0.73 for phosphorene), and a change of channel 0.41 eV, against 0.73 for predicting none. Beyond those, only the dichalcogenides of Mo and W, PtSe₂, InSe and GaSe were compared. The other properties, the metallic compounds and most of the other contacts weren't.", "properties": {"electron barrier": {"bar": "missed, with an error of 0.23 eV in a change of contact in spectra, against 0.20 for predicting no change, though it met the bar in devices and, over all the spectra, for a change of channel", "least_change_taken_as_resolved": "0.45 eV"}, "hole barrier": {"bar": "missed, with an error of 0.23 eV in a change of contact in spectra, against 0.20 for predicting no change, though it met the bar in devices and, over all the spectra, for a change of channel", "least_change_taken_as_resolved": "0.45 eV"}}, "failed": {"a barrier's change between two contacts, against spectra": "an error in a change of 0.23 eV, against a bar of 0.40 and 0.20 for predicting no change, though it beat that against devices"}}, "limits": "This is an ideal, clean and static contact to an undoped sheet, unlike a metal that is evaporated straight onto one. The free sheet's edges are moved rigidly, which leaves out the contact's screening of the gap and the mixing of their states. Barriers read from transistors can be far lower. Only pure Fe, Co and Ni have spin, and no charge density wave is looked for, though a contact's free top layer can relax into one. The sheet can shift one thin slab's work function by up to about 0.3 eV.", "notes": ["its edges are moved with the potential at its middle, so once carriers enter a band that lies on one side, the barriers can be off by about 0.3 eV"], "definitions": "The electron barrier is the sheet's conduction edge less the Fermi level, and the hole barrier the Fermi level less its valence edge. The spacing is between the two facing planes of atoms. The work of separation parts the two without letting either relax.", "free_sheet": {"structure": "Janus 2H", "lattice_A": [3.237, 3.237], "ionisation_energy_eV": 6.376, "electron_affinity_eV": 4.429}, "values": {"electron_barrier_eV": 0.166, "hole_barrier_eV": 1.781, "work_function_of_slab_underside_eV": 4.209, "vacuum_level_change_on_adding_sheet_eV": -0.351, "rigid_work_of_separation_J_per_m2": 0.265, "spacing_between_outer_planes_A": 3.379}, "cells": [{"contact_thickness": "6 planes", "contact_strains": [-0.0106, -0.0106], "area_A2": 63.51, "weight": 0.5, "values": {"electron_barrier_eV": 0.165, "hole_barrier_eV": 1.782, "work_function_of_slab_underside_eV": 4.207, "vacuum_level_change_on_adding_sheet_eV": -0.352, "rigid_work_of_separation_J_per_m2": 0.262, "spacing_between_outer_planes_A": 3.372}, "largest_force_eV_per_A": 0.016, "structure_from_learned_potential": {"cell_A": [[-1.618, 8.409, 0.0], [-6.473, -5.606, 0.0], [0.0, 0.0, 29.845]], "symbols": ["Mo", "S", "Se", "Mo", "S", "Se", "Mo", "S", "Se", "Mo", "S", "Se", "Mo", "S", "Se", "Mo", "S", "Se", "Mo", "S", "Se", "Sb", "Sb", "Sb", "Sb", "Sb", "Sb", "Sb", "Sb", "Sb", "Sb", "Sb", "Sb", "Sb", "Sb", "Sb", "Sb", "Sb", "Sb", "Sb", "Sb", "Sb", "Sb", "Sb", "Sb"], "positions_A": [[-5.709, -3.259, 21.155], [-5.698, -1.388, 19.629], [-5.71, -1.392, 22.838], [-7.328, -0.46, 21.151], [-7.322, 1.406, 19.625], [-7.331, 1.409, 22.838], [-4.088, -0.46, 21.164], [-4.091, 1.414, 19.662], [-4.091, 1.414, 22.845], [-5.715, 2.347, 21.164], [-5.712, 4.208, 19.628], [-5.71, 4.218, 22.839], [-0.852, -0.454, 21.151], [-0.859, 1.422, 19.627], [-0.852, 1.413, 22.838], [-2.47, 2.353, 21.163], [-2.48, 4.216, 19.624], [-2.474, 4.221, 22.838], [-4.094, 5.152, 21.151], [-4.087, 7.028, 19.626], [-4.086, 7.018, 22.838], [-0.807, 4.196, 16.377], [-4.045, 1.398, 16.333], [-0.001, 0.008, 16.378], [-3.248, -2.809, 16.379], [-5.676, 3.273, 14.828], [-2.431, 6.071, 14.86], [-4.859, -0.949, 14.827], [-1.61, 1.871, 14.824], [-6.473, 0.934, 12.464], [-3.237, 3.737, 12.464], [-5.664, -3.27, 12.464], [-2.428, -0.467, 12.464], [-3.237, -2.803, 10.938], [-6.473, -5.606, 10.938], [-4.046, 1.402, 10.938], [-7.282, -1.402, 10.938], [-5.664, 3.27, 8.524], [-2.428, 6.073, 8.524], [-4.855, -0.934, 8.524], [-1.618, 1.869, 8.524], [-2.428, -0.467, 7.0], [-5.664, -3.27, 7.0], [-3.237, 3.737, 7.0], [-6.473, 0.934, 7.0]]}, "structure_after_dft": {"cell_A": [[-1.618, 8.409, 0.0], [-6.473, -5.606, 0.0], [0.0, 0.0, 29.845]], "symbols": ["Mo", "S", "Se", "Mo", "S", "Se", "Mo", "S", "Se", "Mo", "S", "Se", "Mo", "S", "Se", "Mo", "S", "Se", "Mo", "S", "Se", "Sb", "Sb", "Sb", "Sb", "Sb", "Sb", "Sb", "Sb", "Sb", "Sb", "Sb", "Sb", "Sb", "Sb", "Sb", "Sb", "Sb", "Sb", "Sb", "Sb", "Sb", "Sb", "Sb", "Sb"], "positions_A": [[-5.708, -3.257, 21.178], [-5.697, -1.386, 19.659], [-5.71, -1.392, 22.874], [-7.326, -0.458, 21.179], [-7.32, 1.409, 19.658], [-7.33, 1.41, 22.875], [-4.086, -0.455, 21.193], [-4.09, 1.415, 19.694], [-4.089, 1.415, 22.888], [-5.711, 2.347, 21.193], [-5.711, 4.208, 19.658], [-5.709, 4.222, 22.874], [-0.85, -0.453, 21.179], [-0.859, 1.422, 19.657], [-0.849, 1.414, 22.874], [-2.472, 2.353, 21.192], [-2.478, 4.216, 19.656], [-2.473, 4.223, 22.874], [-4.092, 5.154, 21.179], [-4.088, 7.028, 19.657], [-4.083, 7.02, 22.874], [-0.805, 4.202, 16.304], [-4.042, 1.402, 16.249], [-0.002, 0.01, 16.304], [-3.241, -2.808, 16.306], [-5.674, 3.279, 14.752], [-2.427, 6.075, 14.78], [-4.857, -0.949, 14.753], [-1.603, 1.875, 14.746], [-6.473, 0.934, 12.421], [-3.237, 3.737, 12.421], [-5.664, -3.27, 12.421], [-2.428, -0.467, 12.421], [-3.237, -2.803, 10.904], [-6.473, -5.606, 10.904], [-4.046, 1.402, 10.904], [-7.282, -1.402, 10.904], [-5.664, 3.27, 8.564], [-2.428, 6.073, 8.564], [-4.855, -0.934, 8.564], [-1.618, 1.869, 8.564], [-2.428, -0.467, 7.037], [-5.664, -3.27, 7.037], [-3.237, 3.737, 7.037], [-6.473, 0.934, 7.037]]}}, {"contact_thickness": "8 planes", "contact_strains": [-0.0106, -0.0106], "area_A2": 63.51, "weight": 0.5, "values": {"electron_barrier_eV": 0.167, "hole_barrier_eV": 1.78, "work_function_of_slab_underside_eV": 4.21, "vacuum_level_change_on_adding_sheet_eV": -0.351, "rigid_work_of_separation_J_per_m2": 0.268, "spacing_between_outer_planes_A": 3.385}, "largest_force_eV_per_A": 0.016, "structure_from_learned_potential": {"cell_A": [[-1.618, 8.409, 0.0], [-6.473, -5.606, 0.0], [0.0, 0.0, 33.801]], "symbols": ["Mo", "S", "Se", "Mo", "S", "Se", "Mo", "S", "Se", "Mo", "S", "Se", "Mo", "S", "Se", "Mo", "S", "Se", "Mo", "S", "Se", "Sb", "Sb", "Sb", "Sb", "Sb", "Sb", "Sb", "Sb", "Sb", "Sb", "Sb", "Sb", "Sb", "Sb", "Sb", "Sb", "Sb", "Sb", "Sb", "Sb", "Sb", "Sb", "Sb", "Sb", "Sb", "Sb", "Sb", "Sb", "Sb", "Sb", "Sb", "Sb"], "positions_A": [[-7.189, 2.354, 25.108], [-7.181, 4.23, 23.58], [-7.18, 4.222, 26.793], [-8.8, 5.152, 25.119], [-8.8, 7.027, 23.617], [-8.803, 7.025, 26.801], [-5.565, 5.159, 25.107], [-5.572, 7.035, 23.585], [-5.564, 7.025, 26.795], [-7.183, 7.966, 25.121], [-7.194, 9.829, 23.583], [-7.188, 9.834, 26.794], [-2.334, 5.155, 25.12], [-2.334, 7.015, 23.585], [-2.332, 7.027, 26.795], [-3.949, 7.96, 25.11], [-3.939, 9.83, 23.583], [-3.95, 9.826, 26.794], [-5.567, 10.76, 25.107], [-5.56, 12.625, 23.582], [-5.571, 12.627, 26.794], [-0.818, 4.2, 20.284], [-4.036, 1.395, 20.332], [-0.009, -0.002, 20.33], [-3.238, -2.799, 20.336], [-5.665, 3.266, 18.807], [-2.444, 6.081, 18.778], [-4.848, -0.933, 18.782], [-1.621, 1.853, 18.77], [-6.473, 0.934, 16.428], [-3.237, 3.737, 16.428], [-5.664, -3.27, 16.428], [-2.428, -0.467, 16.428], [-3.237, -2.803, 14.904], [-6.473, -5.606, 14.904], [-4.046, 1.402, 14.904], [-7.282, -1.402, 14.904], [-5.664, 3.27, 12.457], [-2.428, 6.073, 12.457], [-4.855, -0.934, 12.457], [-1.618, 1.869, 12.457], [-2.428, -0.467, 10.932], [-5.664, -3.27, 10.932], [-3.237, 3.737, 10.932], [-6.473, 0.934, 10.932], [-3.237, -2.803, 8.527], [-6.473, -5.606, 8.527], [-4.046, 1.402, 8.527], [-7.282, -1.402, 8.527], [-1.618, 1.869, 7.0], [-4.855, -0.934, 7.0], [-2.428, 6.073, 7.0], [-5.664, 3.27, 7.0]]}, "structure_after_dft": {"cell_A": [[-1.618, 8.409, 0.0], [-6.473, -5.606, 0.0], [0.0, 0.0, 33.801]], "symbols": ["Mo", "S", "Se", "Mo", "S", "Se", "Mo", "S", "Se", "Mo", "S", "Se", "Mo", "S", "Se", "Mo", "S", "Se", "Mo", "S", "Se", "Sb", "Sb", "Sb", "Sb", "Sb", "Sb", "Sb", "Sb", "Sb", "Sb", "Sb", "Sb", "Sb", "Sb", "Sb", "Sb", "Sb", "Sb", "Sb", "Sb", "Sb", "Sb", "Sb", "Sb", "Sb", "Sb", "Sb", "Sb", "Sb", "Sb", "Sb", "Sb"], "positions_A": [[-7.185, 2.357, 25.117], [-7.18, 4.23, 23.593], [-7.177, 4.224, 26.811], [-8.797, 5.157, 25.128], [-8.798, 7.028, 23.63], [-8.801, 7.026, 26.824], [-5.561, 5.16, 25.116], [-5.57, 7.035, 23.595], [-5.559, 7.027, 26.811], [-7.182, 7.966, 25.131], [-7.19, 9.828, 23.596], [-7.184, 9.836, 26.812], [-2.33, 5.156, 25.129], [-2.33, 7.017, 23.596], [-2.329, 7.031, 26.811], [-3.946, 7.962, 25.115], [-3.938, 9.832, 23.593], [-3.948, 9.828, 26.81], [-5.564, 10.762, 25.116], [-5.559, 12.629, 23.593], [-5.568, 12.629, 26.811], [-0.816, 4.203, 20.174], [-4.031, 1.4, 20.227], [-0.005, 0.001, 20.226], [-3.238, -2.798, 20.23], [-5.661, 3.269, 18.704], [-2.441, 6.086, 18.676], [-4.843, -0.929, 18.681], [-1.619, 1.855, 18.667], [-6.473, 0.934, 16.346], [-3.237, 3.737, 16.346], [-5.664, -3.27, 16.346], [-2.428, -0.467, 16.346], [-3.237, -2.803, 14.824], [-6.473, -5.606, 14.824], [-4.046, 1.402, 14.824], [-7.282, -1.402, 14.824], [-5.664, 3.27, 12.499], [-2.428, 6.073, 12.499], [-4.855, -0.934, 12.499], [-1.618, 1.869, 12.499], [-2.428, -0.467, 10.98], [-5.664, -3.27, 10.98], [-3.237, 3.737, 10.98], [-6.473, 0.934, 10.98], [-3.237, -2.803, 8.644], [-6.473, -5.606, 8.644], [-4.046, 1.402, 8.644], [-7.282, -1.402, 8.644], [-1.618, 1.869, 7.118], [-4.855, -0.934, 7.118], [-2.428, 6.073, 7.118], [-5.664, 3.27, 7.118]]}}], "notes_on_the_results": {"notes": ["the sheet is polar, so its ionisation energy and affinity are those of the side that faces the contact; on the free sheet's far side the vacuum level differs from that side's by −0.74 eV, in r²SCAN", "in the slab's own method the sheet's conduction edge lies at +0.01 eV from the Fermi level, so with 0.1 eV of smearing electrons enter that band and hold the Fermi level there; the electron barrier uses HSE06's edge with its spin–orbit shift, which lies at +0.16 eV from that one"]}, "run_times": ["starting structure from the learned potential PET-MAD, 2 runs (45 to 53 atoms): 29 to 36 s each on 16 vCPUs (AMD EPYC).", "r²SCAN+rVV10 relaxation in our DFT code, 2 runs (45 to 53 atoms): 178 to 315 s each on 16 vCPUs (AMD EPYC).", "r²SCAN+rVV10 single point in our DFT code, 2 runs (45 to 53 atoms): 124 to 129 s each on 16 vCPUs (AMD EPYC).", "r²SCAN+rVV10 single points on the whole and its two parts in our DFT code, 2 runs (45 to 53 atoms): 122 to 156 s each on 16 vCPUs (AMD EPYC)."]}